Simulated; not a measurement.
{"formula": "VMoFe2", "space_group": "P4/mmm", "property": "magnetic ordering temperature, exchange couplings and magnons", "method": {"name": "r²SCAN linear response, with a classical Monte Carlo", "program": "The DFT code and UppASD 6.0.2"}, "notes": ["The spins are turned slightly, with all the electrons free to relax, and the energy is mapped on E = −Σ J e·e over pairs of unit vectors, so a positive J favours parallel spins.", "The Curie–Weiss temperature is much rougher than an ordering temperature, and can have the wrong sign where couplings compete.", "A coupling's neighbours are the number of such pairs that an atom of its first site has, on average.", "The remaining notes are on the crystal's structure and ground state.", "r²SCAN puts the magnetic metals Cr, Fe and Co too low in energy beside many of their compounds, so one that has been made can seem unstable, most of all where that element is among its competing phases.", "r²SCAN can give a metal moments that are too large, or that the real one lacks, and can choose the wrong order."], "caution": "Some of these results are doubtful; see the notes after them.", "structure": {"cell": {"a": 2.97, "c": 5.996}, "sites": [["V", "1a", 0, 0, 0], ["Mo", "1b", 0, 0, 0.5], ["Fe", "2h", 0.5, 0.5, 0.236]], "relaxed_in": "r²SCAN", "starting_structure": "a calculated one from the Alexandria database"}, "values": {"curie_temperature_K": 1010, "mean_field_temperature_K": 1260, "curie_weiss_temperature_K": -1220, "model_keeps_the_order": true, "magnon_bandwidth_meV": 614, "spin_wave_stiffness_meV_Å2": 1020, "exchange_stiffness_pJ_per_m": 25, "mean_spins_with_what_they_induce_μB": {"V": 1.48, "Fe": 2.39}, "chief_couplings": [{"pair": "V–Fe", "distance_Å": 2.53, "neighbours": 8, "spins": "opposed", "J_meV": -45.5}, {"pair": "V–Fe", "distance_Å": 4.91, "neighbours": 16, "spins": "opposed", "J_meV": -5.5}, {"pair": "V–Fe", "distance_Å": 5.04, "neighbours": 8, "spins": "opposed", "J_meV": -7.2}, {"pair": "Fe–Fe", "distance_Å": 2.83, "neighbours": 1, "spins": "parallel", "J_meV": 24.3}, {"pair": "Fe–Fe", "distance_Å": 2.97, "neighbours": 4, "spins": "parallel", "J_meV": 0.7}, {"pair": "Fe–Fe", "distance_Å": 3.17, "neighbours": 1, "spins": "parallel", "J_meV": 14.0}, {"pair": "Fe–Fe", "distance_Å": 4.1, "neighbours": 4, "spins": "parallel", "J_meV": -10.9}, {"pair": "Fe–Fe", "distance_Å": 4.2, "neighbours": 4, "spins": "parallel", "J_meV": -10.3}, {"pair": "Fe–Fe", "distance_Å": 5.26, "neighbours": 4, "spins": "parallel", "J_meV": 10.7}, {"pair": "V–V", "distance_Å": 2.97, "neighbours": 4, "spins": "parallel", "J_meV": -12.9}]}, "ground_state": {"method": "r²SCAN", "program": "dft", "energy_above_hull_meV_per_atom": 186, "magnetic_order": "ferrimagnetic"}, "notes_on_the_results": {"notes": ["In this calculation it is a metal. The moment on Mo (0.15 μB) counts as induced, and not as a spin. Induced moments are by Hirshfeld's partitioning.", "All of one atom's couplings add up to: V +442, Fe +252 meV. In such a sum each counts as positive where it favours this order. The model fades them out between 12 and 24 Å, and each sum is of the faded ones, though the chief couplings are given whole. In the model, parallel spins lie 362 meV per spin above this order, with the structure held.", "In the model this order is stable against every small turn, so no spiral, canting or other order lies lower.", "Couplings that oppose this order cancel 34% of those that favour it. The Monte Carlo's figure is sensitive to errors in that share. In a ferrimagnet the Curie–Weiss temperature describes only the susceptibility far above the transition, and says little about the transition itself.", "The magnons are from linear spin-wave theory without anisotropy. Their stiffness is the geometric mean of three principal values that run from 870 to 1400 meV Å². The higher magnons would be broadened by the electrons' spin flips.", "The response is on a k-mesh of 1,728 points, with a smearing of 0.1 eV.", "A metal's distant couplings converge slowly. In our test on 142 metals of up to 16 atoms, by the force theorem, a k-mesh 1.5 times as fine, with the couplings faded out by 36 Å, changed the mean-field temperature by a median 1%. It changed those stiffnesses and magnon speeds that we would give as values by a median 3%, and one in ten by over 14%, and it reversed the order's stability against small turns in 9 of the metals."]}, "run_times": {"this_property": ["r²SCAN single point (4 atoms, 294 k-points, spin-polarised, light settings): 6 s on 4 vCPUs (Intel Xeon).", "r²SCAN single point with exchange couplings (4 atoms, 1,728 k-points, spin-polarised): 5.0 min on 4 vCPUs (Intel Xeon).", "UppASD, classical Heisenberg Monte Carlo temperature scan with the model's ground state and spin waves (3 spins and 4,950 couplings per cell, supercells of some thousands of spins): 11 min on 4 vCPUs (AMD EPYC).", "Together these used 64 vCPU-minutes."]}}